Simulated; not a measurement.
{"formula": "Cs6Cr2O7", "space_group": "P2_1/c", "property": "magnetic ordering temperature, exchange couplings and magnons", "method": {"name": "r²SCAN linear response, with a classical Monte Carlo", "program": "The DFT code and UppASD 6.0.2", "known_error": "On insulators it came within a fifth of the measured ordering temperature for 10 of 16 in our first test, but within a quarter for only 3 of 11 in a second, where it gave 0.5 to 5 times the measured one."}, "notes": ["These values belong to the calculated collinear order, which may well not be the real one, and another order would have others.", "The spins are turned slightly, with all the electrons free to relax, and the energy is mapped on E = −Σ J e·e over pairs of unit vectors, so a positive J favours parallel spins.", "The response is on a k-mesh of 36 points, with 312 empty bands and a smearing of 0.05 eV.", "The response leaves out the U with which the crystal was relaxed.", "The model leaves out anisotropy, which can hold a collinear order against a small gain.", "The Curie–Weiss temperature is much rougher than an ordering temperature, and can have the wrong sign where couplings compete.", "A coupling's neighbours are the number of such pairs that an atom of its first site has, on average.", "With the same couplings, quantum spins S would have mean-field and Curie–Weiss temperatures (S + 1)/S times as large as these classical ones.", "For Cr, Mn, Fe and Ni, r²SCAN's couplings are about 1.1 to 1.7 times too strong (judging by Alaei et al., arXiv:2504.15764). Classical spins order too low, which partly hides that in the temperature.", "The remaining notes are on the crystal's structure and ground state.", "In our tests on oxides, the gap in r²SCAN with a U missed measured ones by 0.5 eV on average, and was about as often too wide as too narrow.", "r²SCAN+U can choose the wrong magnetic order, or give one to a crystal that really has none."], "caution": "Some of these results are doubtful; see the notes after them.", "structure": {"cell": {"a": 7.238, "b": 9.807, "c": 12.167, "beta": 125.62}, "sites": [["Cs", "4e", 0.0993, 0.215, 0.2204], ["Cs", "4e", 0.2967, 0.5263, 0.0494], ["Cs", "4e", 0.4595, 0.145, 0.0846], ["Cr", "4e", 0.1719, 0.6331, 0.6274], ["O", "2a", 0, 0, 0], ["O", "4e", 0.0012, 0.7189, 0.0687], ["O", "4e", 0.2313, 0.5828, 0.7835], ["O", "4e", 0.4228, 0.6598, 0.6386]], "relaxed_in": "r²SCAN+U (U = 1 eV on Cr)", "starting_structure": "a calculated one from the Materials Project"}, "values": {"neel_temperature_K": null, "mean_field_temperature_K": null, "curie_weiss_temperature_K": -180, "model_keeps_the_order": false, "magnon_bandwidth_meV": null, "mean_spins_with_what_they_induce_μB": {"Cr": 1.92}, "chief_couplings": [{"pair": "Cr–Cr", "distance_Å": 3.69, "neighbours": 1, "spins": "opposed", "J_meV": -46.4}, {"pair": "Cr–Cr", "distance_Å": 6.24, "neighbours": 2, "spins": "opposed", "J_meV": 0.05}, {"pair": "Cr–Cr", "distance_Å": 6.91, "neighbours": 2, "spins": "opposed", "J_meV": -0.11}]}, "ground_state": {"method": "r²SCAN+U", "program": "dft", "energy_above_hull_meV_per_atom": 0, "magnetic_order": "antiferromagnetic"}, "notes_on_the_results": {"notes": ["In this calculation it is an insulator.", "All of one atom's couplings add up to: Cr +46.4 meV. In such a sum each counts as positive where it favours this order. The model fades them out between 7 and 14 Å, and each sum is of the faded ones, though the chief couplings are given whole. In the model, parallel spins lie 46 meV per spin above this order, with the structure held.", "Cooled in UppASD, the model ends in a spiral or canted state, 0.17 meV per spin below this order. That gain is 0.7% of the cooled state's energy. In that state the Cr–Cr pairs at 6.24 Å that are opposed in this order have a mean cosine of +0.99, and the Cr–Cr pairs at 7.24 Å that are parallel in this order have a mean cosine of −0.99.", "In a classical Monte Carlo (UppASD) it is disordered even at a twenty-fifth of the 181 K of mean field, so no ordering temperature or magnons are given. Its couplings of over a twentieth of the strongest join the spins only into small groups."]}, "run_times": {"this_property": ["r²SCAN single point (30 atoms, 24 k-points, spin-polarised, light settings): 43 s on 16 vCPUs (AMD EPYC).", "r²SCAN single point with exchange couplings (30 atoms, 36 k-points, spin-polarised): 7.0 min on 32 vCPUs (AMD EPYC).", "UppASD, classical Heisenberg Monte Carlo temperature scan with the model's ground state (4 spins and 132 couplings per cell, supercells of some thousands of spins): 14 s on 16 vCPUs (AMD EPYC).", "Together these used 4.0 vCPU-hours."]}}